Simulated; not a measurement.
{"formula": "Ca4Pd", "space_group": "Ibam", "property": "plasma frequency and Fermi velocity", "method": {"name": "r²SCAN", "program": "The DFT code and BoltzTraP2 26.3.1", "known_error": "In our tests on 28 metals, its plasma frequencies missed the measured ones by 13% in the median and were mostly too high, most of all in the magnets Fe and FeSn, at 1.7 and 2.6 times the measured."}, "notes": ["BoltzTraP2 interpolated the bands from 14151 irreducible k-points. The sums over the Fermi surface are at 300 K, without spin–orbit coupling. The plasma frequency is Drude's, unscreened. All electrons are taken to have one mean free path λ, which isn't calculated. Correlations that make electrons heavier are left out."], "values": {"plasma_frequency_eV": 3.22, "rms_fermi_velocity_1e5_m_per_s": 4.15, "resistivity_times_mean_free_path_1e-16_ohm_m2": 21.1, "lowest_plasma_frequency_eV": 2.73, "highest_plasma_frequency_eV": 3.64, "resistivity_times_mean_free_path_along_best_axis_1e-16_ohm_m2": 16.0, "resistivity_times_mean_free_path_along_worst_axis_1e-16_ohm_m2": 29.5}, "structure": {"cell": {"a": 7.302, "b": 14.609, "c": 6.507}, "sites": [["Ca", "8j", 0.15, 0.1664, 0], ["Ca", "8j", 0.1907, 0.4249, 0], ["Pd", "4a", 0, 0, 0.25]], "relaxed_in": "r²SCAN", "starting_structure": "a calculated one from the Alexandria database"}, "ground_state": {"method": "r²SCAN", "program": "dft", "energy_above_hull_meV_per_atom": 47, "magnetic_order": "none"}, "notes_on_the_results": {"notes": ["The plasma frequency is 3.64 eV along c, 3.22 along a and 2.73 along b, with a root mean square of 3.22. On their own k-mesh, these sums have 0.80 states per eV and atom at the Fermi level.", "The resistivity times λ is 16.0 × 10⁻¹⁶ Ω m² along c, 21.8 along a and 29.5 along b, with a harmonic mean of 21.1."]}, "run_times": {"this_property": ["r²SCAN single point with band energies, 24 runs (10 atoms, 128 k-points): from 8 s (bands at 48 k-points) to 92 s (bands at 1,572 k-points) on 16 vCPUs, summing to 13 min.", "BoltzTraP2, band interpolation and Boltzmann transport, 5 runs (10 atoms, 8 bands): from 3 s (48 irreducible k-points) to 17 s (1,797 irreducible k-points) on 4 vCPUs (AMD EPYC), summing to 32 s.", "BoltzTraP2, band interpolation and Boltzmann transport, 2 runs (10 atoms, 8 bands): 2.6 min (4,847 irreducible k-points) and 11 min (14,151 irreducible k-points) on 32 vCPUs.", "Together these used 11 vCPU-hours."]}}